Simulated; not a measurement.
{"formula": "NaScP2O7", "space_group": "P2_1/c", "property": "Bader charges", "method": {"name": "r²SCAN, with Bader's analysis of the density", "program": "our DFT code", "known_error": "In our tests on over 100 crystals, our DFT code's and VASP's mean charges of an element differed by 0.01 e in the median, and by about 0.3 e at most, in perchlorates, where our DFT code's match a calculation with all the electrons."}, "notes": ["Sites are numbered by element in the order of the structure's list, and are given only where an element's atoms differ by 0.05 e or more.", "A Bader charge is not an oxidation state: in a salt it's usually smaller, and in an alloy it also counts how the atoms share the space.", "Our own script averages the atoms' charges, and gives any maximum of the density on a bond between two like atoms of a non-metal or metalloid to those atoms.", "The remaining notes are on the crystal's structure and ground state.", "The gap in r²SCAN is typically 20 to 30% too narrow, by our tests."], "values": {"mean_charges_e": {"Na": 0.91, "Sc": 2.23, "P": 3.89, "O": -1.56}, "charges_of_unlike_sites_e": {"O1": -1.57, "O2": -1.55, "O3": -1.55, "O4": -1.56, "O5": -1.56, "O6": -1.6, "O7": -1.53}, "mean_basin_volumes_Å3": {"Na": 8.8, "Sc": 8.4, "P": 2.8, "O": 16.3}}, "structure": {"cell": {"a": 8.863, "b": 5.292, "c": 13.38, "beta": 115.68}, "sites": [["Na", "4e", 0.0472, 0.23, 0.1912], ["Sc", "4e", 0.239, 0.2382, 0.9723], ["P", "4e", 0.1804, 0.7225, 0.1166], ["P", "4e", 0.3318, 0.7454, 0.3525], ["O", "4e", 0.0244, 0.7239, 0.6342], ["O", "4e", 0.1879, 0.0546, 0.5885], ["O", "4e", 0.2008, 0.5996, 0.5355], ["O", "4e", 0.2258, 0.5399, 0.865], ["O", "4e", 0.2459, 0.0079, 0.8456], ["O", "4e", 0.3354, 0.7178, 0.7341], ["O", "4e", 0.4885, 0.2448, 0.5633]], "relaxed_in": "r²SCAN", "starting_structure": "a measured one from the Crystallography Open Database"}, "ground_state": {"method": "r²SCAN", "program": "our DFT code", "energy_above_hull_meV_per_atom": 0, "magnetic_order": "none"}, "notes_on_the_results": {"notes": ["The basins leave out 3% of the cell, where the density is under 0.001 electrons per bohr³."]}, "run_times": {"this_property": ["Our DFT code, r²SCAN single point with Bader charges (44 atoms, 72 k-points): 37 s on 16 vCPUs (AMD EPYC)."]}}